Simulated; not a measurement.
{"formula": "KLiZn2Cl6", "space_group": "C2/c", "property": "electric field gradients and quadrupole couplings", "method": {"name": "r²SCAN+rVV10", "program": "dft", "known_error": "In our tests on 74 crystals, 83 quadrupole couplings of various elements lay typically 10% from the measured ones, and within 25% four times in five, though small ones can be far off."}, "notes": ["The gradients are for atoms at rest. Vzz is the tensor's principal value of largest size. A coupling is the size of eQVzz/h, for the isotope's tabulated quadrupole moment Q (Stone, IAEA, INDC(NDS)-0833, 2021). A site's number counts its element's sites in the structure's order.", "The remaining notes are on the crystal's structure and ground state.", "The gap of a halide in r²SCAN+rVV10 is typically 25 to 35% too narrow, by our tests."], "caution": "Some of these results are doubtful; see the notes after them.", "structure": {"cell": {"a": 13.153, "b": 11.701, "c": 7.25, "beta": 112.19}, "sites": [["K", "4e", 0, 0.1555, 0.25], ["Li", "4e", 0, 0.8099, 0.25], ["Zn", "8f", 0.1947, 0.4311, 0.1926], ["Cl", "8f", 0.1287, 0.2659, 0.0386], ["Cl", "8f", 0.1209, 0.0611, 0.6697], ["Cl", "8f", 0.1341, 0.4262, 0.4582]], "relaxed_in": "r²SCAN+rVV10", "starting_structure": "a calculated one from the Alexandria database"}, "values": {"sites": {"K": {"Vzz_1e21_V_per_m2": -1.61, "asymmetry": 0.35, "isotope": "39K", "quadrupole_coupling_size_MHz": 2.35, "highest_NQR_line_MHz": 1.2}, "Li": {"Vzz_1e21_V_per_m2": -0.073, "asymmetry": 0.37, "isotope": "7Li", "quadrupole_coupling_size_MHz": 0.07, "highest_NQR_line_MHz": 0.036}, "Zn": {"Vzz_1e21_V_per_m2": -2.75, "asymmetry": 0.86, "isotope": "67Zn", "quadrupole_coupling_size_MHz": 8.13, "highest_NQR_line_MHz": 2.2}, "Cl1": {"Vzz_1e21_V_per_m2": 12.0, "asymmetry": 0.2, "Vzz_axis": "towards a neighbouring Zn", "isotope": "35Cl", "quadrupole_coupling_size_MHz": 23.7, "highest_NQR_line_MHz": 11.9}, "Cl2": {"Vzz_1e21_V_per_m2": 11.1, "asymmetry": 0.13, "Vzz_axis": "towards a neighbouring Zn", "isotope": "35Cl", "quadrupole_coupling_size_MHz": 22.0, "highest_NQR_line_MHz": 11.0}, "Cl3": {"Vzz_1e21_V_per_m2": 11.9, "asymmetry": 0.9, "Vzz_axis": "at 33° to its shortest bond (to Zn)", "isotope": "35Cl", "quadrupole_coupling_size_MHz": 23.6, "highest_NQR_line_MHz": 13.3}}}, "ground_state": {"method": "r²SCAN+rVV10", "program": "dft", "energy_above_hull_meV_per_atom": 45, "magnetic_order": "none"}, "notes_on_the_results": {"notes": ["By Löwdin's projections, Cl1's p orbital along the axis of Vzz holds 1.81 electrons, and the two across it 1.96 each on average; Cl2's p orbital along the axis of Vzz holds 1.82 electrons, and the two across it 1.96 each on average; Cl3's p orbital along the axis of Vzz holds 1.79 electrons, and the two across it 1.94 each on average. These counts move charge from anions to cations, so they compare only between sites with like neighbours, and to about 0.03 electron. In our tests an imbalance of under 0.2 electron followed the gradient poorly.", "Where the asymmetry is near 1, Vzz's sign and axis say little.", "The remaining notes are on the crystal's structure and ground state.", "The crystal's relaxation moved far from the starting structure."]}, "run_times": {"this_property": ["r²SCAN+rVV10 single point with electric field gradients (20 atoms, 75 k-points): 16 s on 16 vCPUs (Intel Xeon).", "r²SCAN+rVV10 single point (20 atoms, 75 k-points): 17 s on 16 vCPUs (Intel Xeon).", "Together these used 8.8 vCPU-minutes."]}}